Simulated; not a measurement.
{"material": "amorphous Si₀.₆Ho₀.₄O₁.₈ on 4H-SiC", "family": "amorphous insulators on GaN and silicon carbide", "design": {"channel": "4H-SiC", "host": "Si", "guest": "Ho", "share": 0.4, "nitrogen": 0}, "what": "one periodic stack of amorphous Si₀.₆Ho₀.₄O₁.₈ and 4H-SiC(0001), with two interfaces", "formula": "Ho14C120H24O75Si141", "method": "Quenched from the melt with the learned potential PET-MAD, and partly relaxed in r²SCAN (our DFT code) with the channel's inner planes held. The barriers use this stack's line-up, HSE06 edges for the channel, and dielectric-dependent PBE0 edges for the vibrating glass. The channel is two mirrored halves, whose backs are capped with hydrogen and face each other across a gap.", "check_against_measurements": {"summary": "Barriers for holes were compared with 18 photoemission values from three groups, mostly of simple oxides on GaN. A change of insulator within one group's values was 0.63 eV off, against 1.03 eV for predicting no change, but among the metal oxides alone it was hardly better than predicting no change. Barriers for electrons failed the same check (1.6 eV off, no better than no change), and oxynitrides, the interface's own dipole and the other properties are unchecked.", "properties": {"barrier for holes": {"bar": "missed, with an error in a change of 0.63 eV, where 0.5 was allowed and predicting no change gives 1.03", "least_change_taken_as_resolved": "0.65 eV"}}, "failed": {"barrier for electrons": "an error in a change of 1.63 eV, against a bar of 0.50 and 1.60 for predicting no change"}}, "known_limit": "Against 12 measured cases on GaN and SiC, ten of this method's conduction edges were within about 0.8 eV, as often high as low. MgO's was about 3 eV too low, and that of an oxide of Al and Ti 1.5 eV too high. So a change in the barrier for electrons between insulators was no better than predicting none. Where our DFT code holds a lanthanide's 4f shell in the core, it uses pslibrary's PAW files with an added f projector. That projector was set by agreement with VASP, so a repeat in VASP isn't wholly independent.", "caveats": ["The learned potential treated Ho as Y. DFT has Ho with its 4f shell in the core, so the edges leave out any 4f levels.", "By our own rule, a cell is partly crystallised if its cations' strongest Bragg peak is over half a perfect crystal's. Glassy ones have 0.15 to 0.4 of it, and some lie between.", "The hybrid's gaps of these glasses can miss those of real films by about 2 eV either way. Silica's is 9.9 eV against a measured 8.9 (Afanas'ev and Stesmans, 2000), and MgO's barriers on GaN are 2.3 eV for holes and 0.1 for electrons, against a measured 1.2 and 2.8 (Supardan and colleagues, 2019)."], "against_photoemission": "This very pair wasn't compared. In the check's SiO₂ on 4H-SiC, the insulator's conduction edge over the channel's valence edge is 0.13 eV above one group's measured value, and the barrier for holes is 0.88 eV above one group's measured value. This design may miss by another amount.", "quench_ps": 13.8, "partly_crystallised": false, "strongest_bragg_peak_of_the_cations": 0.22, "barriers_ev": {"electrons": 1.921, "holes": 2.655}, "r2scan_gap_at_one_k_point_ev": 2.626, "largest_force_left_ev_angstrom": 0.099, "structure_from_learned_potential": {"lattice_angstrom": [[9.228, 5.328, 0.0], [-9.228, 5.328, 0.0], [0.0, 0.0, 44.959]], "sites_fractional": [["Si", 0.0029, 0.4977, 0.6102], ["Si", 0.1643, 0.8309, 0.6092], ["Si", 0.0047, 0.0067, 0.6098], ["Si", 0.1697, 0.3343, 0.6077], ["Si", 0.3371, 0.6686, 0.6125], ["Si", 0.3352, 0.169, 0.6076], ["Si", 0.5043, 0.503, 0.6094], ["Si", 0.6736, 0.8372, 0.6127], ["Si", 0.4999, 0.0062, 0.6106], ["Si", 0.6682, 0.3391, 0.6095], ["Si", 0.8331, 0.6681, 0.6081], ["Si", 0.8333, 0.1732, 0.6106], ["C", 0.1696, 0.6659, 0.5967], ["C", 0.3316, 0.9992, 0.5956], ["C", 0.1685, 0.1678, 0.5938], ["C", 0.3369, 0.5041, 0.5966], ["C", 0.5031, 0.837, 0.5985], ["C", 0.5016, 0.3355, 0.5948], ["C", 0.6677, 0.6702, 0.595], ["C", 0.8363, 0.0056, 0.5972], ["C", 0.6665, 0.1707, 0.5961], ["C", 0.8377, 0.5022, 0.5954], ["C", 0.0, 0.8367, 0.5961], ["C", 0.0019, 0.3336, 0.5951], ["Si", 0.1674, 0.6661, 0.5541], ["Si", 0.333, 0.9996, 0.5535], ["Si", 0.1664, 0.1664, 0.5527], ["Si", 0.3343, 0.5014, 0.5539], ["Si", 0.5005, 0.8337, 0.5549], ["Si", 0.5005, 0.3339, 0.5532], ["Si", 0.6665, 0.6675, 0.5536], ["Si", 0.8337, 0.001, 0.5544], ["Si", 0.6665, 0.1673, 0.5538], ["Si", 0.8341, 0.5001, 0.5535], ["Si", 0.9998, 0.8342, 0.5536], ["Si", 0.9999, 0.333, 0.5534], ["C", 0.1667, 0.5, 0.5397], ["C", 0.3333, 0.8333, 0.5397], ["C", 0.1667, 1.0, 0.5397], ["C", 0.3333, 0.3333, 0.5397], ["C", 0.5, 0.6667, 0.5397], ["C", 0.5, 0.1667, 0.5397], ["C", 0.6667, 0.5, 0.5397], ["C", 0.8333, 0.8333, 0.5397], ["C", 0.6667, 1.0, 0.5397], ["C", 0.8333, 0.3333, 0.5397], ["C", 0.0, 0.6667, 0.5397], ["C", 0.0, 0.1667, 0.5397], ["Si", 0.1667, 0.5, 0.4975], ["Si", 0.3333, 0.8333, 0.4975], ["Si", 0.1667, 1.0, 0.4975], ["Si", 0.3333, 0.3333, 0.4975], ["Si", 0.5, 0.6667, 0.4975], ["Si", 0.5, 0.1667, 0.4975], ["Si", 0.6667, 0.5, 0.4975], ["Si", 0.8333, 0.8333, 0.4975], ["Si", 0.6667, 1.0, 0.4975], ["Si", 0.8333, 0.3333, 0.4975], ["Si", 0.0, 0.6667, 0.4975], ["Si", 0.0, 0.1667, 0.4975], ["C", 0.1667, 0.6667, 0.4835], ["C", 0.3333, 0.0, 0.4835], ["C", 0.1667, 0.1667, 0.4835], ["C", 0.3333, 0.5, 0.4835], ["C", 0.5, 0.8333, 0.4835], ["C", 0.5, 0.3333, 0.4835], ["C", 0.6667, 0.6667, 0.4835], ["C", 0.8333, 0.0, 0.4835], ["C", 0.6667, 0.1667, 0.4835], ["C", 0.8333, 0.5, 0.4835], ["C", 0.0, 0.8333, 0.4835], ["C", 0.0, 0.3333, 0.4835], ["Si", 0.1667, 0.6667, 0.4415], ["Si", 0.3333, 0.0, 0.4415], ["Si", 0.1667, 0.1667, 0.4415], ["Si", 0.3333, 0.5, 0.4415], ["Si", 0.5, 0.8333, 0.4415], ["Si", 0.5, 0.3333, 0.4415], ["Si", 0.6667, 0.6667, 0.4415], ["Si", 0.8333, 0.0, 0.4415], ["Si", 0.6667, 0.1667, 0.4415], ["Si", 0.8333, 0.5, 0.4415], ["Si", 0.0, 0.8333, 0.4415], ["Si", 0.0, 0.3333, 0.4415], ["C", 1.0, 0.5, 0.4276], ["C", 0.1667, 0.8333, 0.4276], ["C", 0.0, 0.0, 0.4276], ["C", 0.1667, 0.3333, 0.4276], ["C", 0.3333, 0.6667, 0.4276], ["C", 0.3333, 0.1667, 0.4276], ["C", 0.5, 0.5, 0.4276], ["C", 0.6667, 0.8333, 0.4276], ["C", 0.5, 1.0, 0.4276], ["C", 0.6667, 0.3333, 0.4276], ["C", 0.8333, 0.6667, 0.4276], ["C", 0.8333, 0.1667, 0.4276], ["Si", 1.0, 0.5, 0.3855], ["Si", 0.1667, 0.8333, 0.3855], ["Si", 0.0, 0.0, 0.3855], ["Si", 0.1667, 0.3333, 0.3855], ["Si", 0.3333, 0.6667, 0.3855], ["Si", 0.3333, 0.1667, 0.3855], ["Si", 0.5, 0.5, 0.3855], ["Si", 0.6667, 0.8333, 0.3855], ["Si", 0.5, 1.0, 0.3855], ["Si", 0.6667, 0.3333, 0.3855], ["Si", 0.8333, 0.6667, 0.3855], ["Si", 0.8333, 0.1667, 0.3855], ["C", 0.1667, 0.6667, 0.3715], ["C", 0.3333, 0.0, 0.3715], ["C", 0.1667, 0.1667, 0.3715], ["C", 0.3333, 0.5, 0.3715], ["C", 0.5, 0.8333, 0.3715], ["C", 0.5, 0.3333, 0.3715], ["C", 0.6667, 0.6667, 0.3715], ["C", 0.8333, 0.0, 0.3715], ["C", 0.6667, 0.1667, 0.3715], ["C", 0.8333, 0.5, 0.3715], ["C", 0.0, 0.8333, 0.3715], ["C", 0.0, 0.3333, 0.3715], ["H", 0.1667, 0.6667, 0.3477], ["H", 0.3333, 0.0, 0.3477], ["H", 0.1667, 0.1667, 0.3477], ["H", 0.3333, 0.5, 0.3477], ["H", 0.5, 0.8333, 0.3477], ["H", 0.5, 0.3333, 0.3477], ["H", 0.6667, 0.6667, 0.3477], ["H", 0.8333, 0.0, 0.3477], ["H", 0.6667, 0.1667, 0.3477], ["H", 0.8333, 0.5, 0.3477], ["H", 0.0, 0.8333, 0.3477], ["H", 0.0, 0.3333, 0.3477], ["Si", 0.0075, 0.5092, 0.9991], ["Si", 0.168, 0.8351, 0.0001], ["Si", 0.9967, 0.0004, 0.9999], ["Si", 0.1634, 0.332, 0.9977], ["Si", 0.3323, 0.6681, 0.0016], ["Si", 0.3391, 0.1733, 0.9966], ["Si", 0.4977, 0.503, 0.9979], ["Si", 0.6657, 0.8362, 0.0009], ["Si", 0.4999, 0.0024, 0.0018], ["Si", 0.668, 0.3383, 0.0026], ["Si", 0.8317, 0.6747, 0.9995], ["Si", 0.8311, 0.1715, 0.0006], ["C", 0.1676, 0.6707, 0.0153], ["C", 0.3332, 0.0036, 0.013], ["C", 0.1672, 0.1668, 0.0121], ["C", 0.3306, 0.4985, 0.0132], ["C", 0.5009, 0.8362, 0.0146], ["C", 0.5011, 0.3386, 0.0137], ["C", 0.6643, 0.669, 0.014], ["C", 0.8323, 0.0048, 0.0139], ["C", 0.6669, 0.1701, 0.0154], ["C", 0.837, 0.5077, 0.0125], ["C", 0.0004, 0.8363, 0.0136], ["C", 0.9988, 0.3372, 0.0128], ["Si", 0.1665, 0.6671, 0.0565], ["Si", 0.3329, 0.0009, 0.0556], ["Si", 0.1673, 0.1667, 0.0549], ["Si", 0.3327, 0.4989, 0.0554], ["Si", 0.5003, 0.8337, 0.0564], ["Si", 0.4994, 0.3343, 0.0557], ["Si", 0.6658, 0.6665, 0.0559], ["Si", 0.8333, 0.0011, 0.0562], ["Si", 0.6669, 0.167, 0.0569], ["Si", 0.8344, 0.5021, 0.0556], ["Si", 0.0002, 0.8339, 0.0558], ["Si", 0.0001, 0.3342, 0.0555], ["C", 0.1667, 0.5, 0.0699], ["C", 0.3333, 0.8333, 0.0699], ["C", 0.1667, 1.0, 0.0699], ["C", 0.3333, 0.3333, 0.0699], ["C", 0.5, 0.6667, 0.0699], ["C", 0.5, 0.1667, 0.0699], ["C", 0.6667, 0.5, 0.0699], ["C", 0.8333, 0.8333, 0.0699], ["C", 0.6667, 1.0, 0.0699], ["C", 0.8333, 0.3333, 0.0699], ["C", 0.0, 0.6667, 0.0699], ["C", 0.0, 0.1667, 0.0699], ["Si", 0.1667, 0.5, 0.112], ["Si", 0.3333, 0.8333, 0.112], ["Si", 0.1667, 1.0, 0.112], ["Si", 0.3333, 0.3333, 0.112], ["Si", 0.5, 0.6667, 0.112], ["Si", 0.5, 0.1667, 0.112], ["Si", 0.6667, 0.5, 0.112], ["Si", 0.8333, 0.8333, 0.112], ["Si", 0.6667, 1.0, 0.112], ["Si", 0.8333, 0.3333, 0.112], ["Si", 0.0, 0.6667, 0.112], ["Si", 0.0, 0.1667, 0.112], ["C", 0.1667, 0.6667, 0.126], ["C", 0.3333, 0.0, 0.126], ["C", 0.1667, 0.1667, 0.126], ["C", 0.3333, 0.5, 0.126], ["C", 0.5, 0.8333, 0.126], ["C", 0.5, 0.3333, 0.126], ["C", 0.6667, 0.6667, 0.126], ["C", 0.8333, 0.0, 0.126], ["C", 0.6667, 0.1667, 0.126], ["C", 0.8333, 0.5, 0.126], ["C", 0.0, 0.8333, 0.126], ["C", 0.0, 0.3333, 0.126], ["Si", 0.1667, 0.6667, 0.168], ["Si", 0.3333, 0.0, 0.168], ["Si", 0.1667, 0.1667, 0.168], ["Si", 0.3333, 0.5, 0.168], ["Si", 0.5, 0.8333, 0.168], ["Si", 0.5, 0.3333, 0.168], ["Si", 0.6667, 0.6667, 0.168], ["Si", 0.8333, 0.0, 0.168], ["Si", 0.6667, 0.1667, 0.168], ["Si", 0.8333, 0.5, 0.168], ["Si", 0.0, 0.8333, 0.168], ["Si", 0.0, 0.3333, 0.168], ["C", 1.0, 0.5, 0.1819], ["C", 0.1667, 0.8333, 0.1819], ["C", 0.0, 0.0, 0.1819], ["C", 0.1667, 0.3333, 0.1819], ["C", 0.3333, 0.6667, 0.1819], ["C", 0.3333, 0.1667, 0.1819], ["C", 0.5, 0.5, 0.1819], ["C", 0.6667, 0.8333, 0.1819], ["C", 0.5, 1.0, 0.1819], ["C", 0.6667, 0.3333, 0.1819], ["C", 0.8333, 0.6667, 0.1819], ["C", 0.8333, 0.1667, 0.1819], ["Si", 1.0, 0.5, 0.224], ["Si", 0.1667, 0.8333, 0.224], ["Si", 0.0, 0.0, 0.224], ["Si", 0.1667, 0.3333, 0.224], ["Si", 0.3333, 0.6667, 0.224], ["Si", 0.3333, 0.1667, 0.224], ["Si", 0.5, 0.5, 0.224], ["Si", 0.6667, 0.8333, 0.224], ["Si", 0.5, 1.0, 0.224], ["Si", 0.6667, 0.3333, 0.224], ["Si", 0.8333, 0.6667, 0.224], ["Si", 0.8333, 0.1667, 0.224], ["C", 0.1667, 0.6667, 0.238], ["C", 0.3333, 0.0, 0.238], ["C", 0.1667, 0.1667, 0.238], ["C", 0.3333, 0.5, 0.238], ["C", 0.5, 0.8333, 0.238], ["C", 0.5, 0.3333, 0.238], ["C", 0.6667, 0.6667, 0.238], ["C", 0.8333, 0.0, 0.238], ["C", 0.6667, 0.1667, 0.238], ["C", 0.8333, 0.5, 0.238], ["C", 0.0, 0.8333, 0.238], ["C", 0.0, 0.3333, 0.238], ["H", 0.1667, 0.6667, 0.2618], ["H", 0.3333, 0.0, 0.2618], ["H", 0.1667, 0.1667, 0.2618], ["H", 0.3333, 0.5, 0.2618], ["H", 0.5, 0.8333, 0.2618], ["H", 0.5, 0.3333, 0.2618], ["H", 0.6667, 0.6667, 0.2618], ["H", 0.8333, 0.0, 0.2618], ["H", 0.6667, 0.1667, 0.2618], ["H", 0.8333, 0.5, 0.2618], ["H", 0.0, 0.8333, 0.2618], ["H", 0.0, 0.3333, 0.2618], ["O", 0.1475, 0.1332, 0.8514], ["O", 0.6691, 0.6954, 0.9173], ["O", 0.8718, 0.9194, 0.914], ["Ho", 0.8616, 0.5497, 0.7238], ["Si", 0.5128, 0.6756, 0.7356], ["Si", 0.1468, 0.8118, 0.6806], ["O", 0.7313, 0.8964, 0.8659], ["O", 0.1169, 0.2855, 0.7407], ["Ho", 0.2029, 0.6645, 0.8674], ["Ho", 0.7418, 0.4946, 0.8338], ["Si", 0.9117, 0.3371, 0.6693], ["O", 0.5028, 0.5351, 0.7521], ["O", 0.333, 0.6782, 0.9663], ["O", 0.5787, 0.0342, 0.8598], ["O", 0.5262, 0.5039, 0.6457], ["O", 0.8913, 0.7537, 0.8766], ["O", 0.2458, 0.7022, 0.8083], ["O", 0.3384, 0.6605, 0.6494], ["O", 0.79, 0.3257, 0.821], ["Si", 0.2655, 0.2483, 0.8755], ["Si", 0.2609, 0.5597, 0.8118], ["O", 0.1526, 0.2785, 0.8946], ["O", 0.5556, 0.1444, 0.7025], ["Ho", 0.1763, 0.0544, 0.7501], ["Ho", 0.9987, 0.2387, 0.8523], ["Ho", 0.8166, 0.8293, 0.6867], ["O", 0.8274, 0.1972, 0.6465], ["O", 0.6738, 0.8353, 0.9635], ["O", 0.9101, 0.7068, 0.8154], ["O", 0.807, 0.1712, 0.9617], ["O", 0.6074, 0.1926, 0.9188], ["O", 0.2142, 0.4629, 0.7823], ["Si", 0.8876, 0.6033, 0.892], ["Si", 0.8066, 0.8234, 0.9452], ["Ho", 0.5386, 0.1564, 0.7484], ["O", 0.1773, 0.3175, 0.6438], ["O", 0.6459, 0.0861, 0.7831], ["O", 0.0627, 0.5219, 0.7452], ["Si", 0.1876, 0.182, 0.6578], ["Ho", 0.0734, 0.9021, 0.8416], ["O", 0.5228, 0.0209, 0.9653], ["O", 0.9582, 0.9789, 0.9636], ["O", 0.1663, 0.8218, 0.9635], ["O", 0.1464, 0.8099, 0.6448], ["O", 0.9678, 0.0275, 0.718], ["Si", 0.4555, 0.0151, 0.6813], ["O", 0.7774, 0.8174, 0.7851], ["O", 0.3982, 0.6339, 0.881], ["O", 0.9709, 0.7481, 0.7565], ["Si", 0.5332, 0.4164, 0.7681], ["O", 0.8437, 0.1536, 0.8899], ["O", 0.8352, 0.1005, 0.8199], ["O", 1.0, 0.2783, 0.6893], ["O", 0.3944, 0.2499, 0.7619], ["Si", 0.7511, 0.7757, 0.8855], ["O", 0.2849, 0.9717, 0.6883], ["Si", 0.9197, 0.8002, 0.7852], ["O", 0.7224, 0.4779, 0.8935], ["O", 0.0336, 0.5338, 0.9627], ["O", 0.377, 0.6164, 0.7107], ["O", 0.3653, 0.1915, 0.9612], ["Si", 0.0735, 0.3897, 0.7595], ["O", 0.9834, 0.6638, 0.9213], ["O", 0.6979, 0.56, 0.6936], ["Ho", 0.2475, 0.7405, 0.7577], ["O", 0.4701, 0.762, 0.7616], ["O", 0.697, 0.8412, 0.648], ["O", 0.3134, 0.9626, 0.7527], ["Si", 0.6543, 0.1688, 0.9509], ["Si", 0.462, 0.5704, 0.8563], ["O", 0.8166, 0.6544, 0.6445], ["O", 0.5793, 0.9291, 0.91], ["O", 0.8421, 0.3908, 0.6935], ["O", 0.2428, 0.7156, 0.9164], ["Ho", 0.5318, 0.3596, 0.9301], ["O", 0.9218, 0.2847, 0.7756], ["O", 0.1593, 0.4637, 0.8395], ["O", 0.6642, 0.7807, 0.721], ["O", 0.3628, 0.1982, 0.8943], ["O", 0.6696, 0.3664, 0.6457], ["O", 0.9696, 0.5654, 0.8663], ["O", 0.4673, 0.8723, 0.6903], ["O", 0.6725, 0.3217, 0.9657], ["Si", 0.686, 0.0107, 0.8814], ["O", 0.4998, 0.5065, 0.9615], ["O", 0.1375, 0.3113, 0.9623], ["O", 0.8259, 0.6981, 0.9631], ["O", 0.9983, 0.775, 0.6962], ["Ho", 0.4224, 0.0168, 0.8932], ["O", 0.0042, 0.4758, 0.6464], ["Si", 0.0569, 0.1961, 0.7096], ["Si", 0.7935, 0.2054, 0.8003], ["Ho", 0.4644, 0.7084, 0.9295], ["O", 0.2387, 0.883, 0.8633], ["O", 0.0351, 0.031, 0.6472], ["Ho", 0.6301, 0.8737, 0.8001], ["O", 0.4329, 0.6232, 0.8231], ["O", 0.1937, 0.696, 0.6942], ["O", 0.3845, 0.3959, 0.8584], ["O", 0.0655, 0.9617, 0.7935], ["O", 0.4922, 0.0315, 0.646], ["O", 0.3236, 0.1741, 0.6441], ["O", 0.6348, 0.6359, 0.8604], ["Ho", 0.9915, 0.1621, 0.9303], ["Si", 0.3481, 0.7044, 0.6844], ["O", 0.2014, 0.2046, 0.6935], ["Si", 0.118, 0.6814, 0.9419], ["Si", 0.6727, 0.5108, 0.6598], ["O", 0.6677, 0.4033, 0.7526], ["O", 0.5751, 0.45, 0.8029]]}, "structure_after_r2scan": {"lattice_angstrom": [[9.228, 5.328, 0.0], [-9.228, 5.328, 0.0], [0.0, 0.0, 44.959]], "sites_fractional": [["Si", 0.0038, 0.4954, 0.6103], ["Si", 0.1648, 0.8291, 0.61], ["Si", 0.0049, 0.0049, 0.6096], ["Si", 0.1705, 0.3325, 0.6078], ["Si", 0.3382, 0.6663, 0.6125], ["Si", 0.3356, 0.1675, 0.6079], ["Si", 0.5058, 0.5013, 0.6096], ["Si", 0.6753, 0.8356, 0.6128], ["Si", 0.5022, 0.0048, 0.6107], ["Si", 0.6689, 0.3368, 0.6091], ["Si", 0.8346, 0.6668, 0.6082], ["Si", 0.8339, 0.1714, 0.61], ["C", 0.1704, 0.6649, 0.5972], ["C", 0.3326, 0.9976, 0.5963], ["C", 0.1693, 0.1665, 0.5938], ["C", 0.338, 0.5024, 0.5967], ["C", 0.5042, 0.8355, 0.5988], ["C", 0.5019, 0.3337, 0.5949], ["C", 0.669, 0.6686, 0.5952], ["C", 0.8368, 0.0041, 0.5971], ["C", 0.6671, 0.1689, 0.5958], ["C", 0.8388, 0.5009, 0.5956], ["C", 0.0013, 0.8351, 0.5963], ["C", 0.0031, 0.3323, 0.595], ["Si", 0.1676, 0.666, 0.5543], ["Si", 0.333, 0.9991, 0.5539], ["Si", 0.1665, 0.1662, 0.5528], ["Si", 0.3346, 0.5011, 0.554], ["Si", 0.5007, 0.8334, 0.555], ["Si", 0.5003, 0.3334, 0.5533], ["Si", 0.6667, 0.6672, 0.5537], ["Si", 0.8338, 0.0007, 0.5543], ["Si", 0.6665, 0.167, 0.5538], ["Si", 0.8344, 0.4998, 0.5536], ["Si", 0.0, 0.8338, 0.5537], ["Si", 0.0002, 0.3328, 0.5534], ["C", 0.1667, 0.5, 0.5397], ["C", 0.3333, 0.8333, 0.5397], ["C", 0.1667, 1.0, 0.5397], ["C", 0.3333, 0.3333, 0.5397], ["C", 0.5, 0.6667, 0.5397], ["C", 0.5, 0.1667, 0.5397], ["C", 0.6667, 0.5, 0.5397], ["C", 0.8333, 0.8333, 0.5397], ["C", 0.6667, 1.0, 0.5397], ["C", 0.8333, 0.3333, 0.5397], ["C", 0.0, 0.6667, 0.5397], ["C", 0.0, 0.1667, 0.5397], ["Si", 0.1667, 0.5, 0.4975], ["Si", 0.3333, 0.8333, 0.4975], ["Si", 0.1667, 1.0, 0.4975], ["Si", 0.3333, 0.3333, 0.4975], ["Si", 0.5, 0.6667, 0.4975], ["Si", 0.5, 0.1667, 0.4975], ["Si", 0.6667, 0.5, 0.4975], ["Si", 0.8333, 0.8333, 0.4975], ["Si", 0.6667, 1.0, 0.4975], ["Si", 0.8333, 0.3333, 0.4975], ["Si", 0.0, 0.6667, 0.4975], ["Si", 0.0, 0.1667, 0.4975], ["C", 0.1667, 0.6667, 0.4835], ["C", 0.3333, 0.0, 0.4835], ["C", 0.1667, 0.1667, 0.4835], ["C", 0.3333, 0.5, 0.4835], ["C", 0.5, 0.8333, 0.4835], ["C", 0.5, 0.3333, 0.4835], ["C", 0.6667, 0.6667, 0.4835], ["C", 0.8333, 0.0, 0.4835], ["C", 0.6667, 0.1667, 0.4835], ["C", 0.8333, 0.5, 0.4835], ["C", 0.0, 0.8333, 0.4835], ["C", 0.0, 0.3333, 0.4835], ["Si", 0.1667, 0.6667, 0.4415], ["Si", 0.3333, 0.0, 0.4415], ["Si", 0.1667, 0.1667, 0.4415], ["Si", 0.3333, 0.5, 0.4415], ["Si", 0.5, 0.8333, 0.4415], ["Si", 0.5, 0.3333, 0.4415], ["Si", 0.6667, 0.6667, 0.4415], ["Si", 0.8333, 0.0, 0.4415], ["Si", 0.6667, 0.1667, 0.4415], ["Si", 0.8333, 0.5, 0.4415], ["Si", 0.0, 0.8333, 0.4415], ["Si", 0.0, 0.3333, 0.4415], ["C", 1.0, 0.5, 0.4276], ["C", 0.1667, 0.8333, 0.4276], ["C", 0.0, 0.0, 0.4276], ["C", 0.1667, 0.3333, 0.4276], ["C", 0.3333, 0.6667, 0.4276], ["C", 0.3333, 0.1667, 0.4276], ["C", 0.5, 0.5, 0.4276], ["C", 0.6667, 0.8333, 0.4276], ["C", 0.5, 1.0, 0.4276], ["C", 0.6667, 0.3333, 0.4276], ["C", 0.8333, 0.6667, 0.4276], ["C", 0.8333, 0.1667, 0.4276], ["Si", 1.0, 0.5, 0.3855], ["Si", 0.1667, 0.8333, 0.3855], ["Si", 0.0, 0.0, 0.3855], ["Si", 0.1667, 0.3333, 0.3855], ["Si", 0.3333, 0.6667, 0.3855], ["Si", 0.3333, 0.1667, 0.3855], ["Si", 0.5, 0.5, 0.3855], ["Si", 0.6667, 0.8333, 0.3855], ["Si", 0.5, 1.0, 0.3855], ["Si", 0.6667, 0.3333, 0.3855], ["Si", 0.8333, 0.6667, 0.3855], ["Si", 0.8333, 0.1667, 0.3855], ["C", 0.1667, 0.6667, 0.3715], ["C", 0.3333, 0.0, 0.3715], ["C", 0.1667, 0.1667, 0.3715], ["C", 0.3333, 0.5, 0.3715], ["C", 0.5, 0.8333, 0.3715], ["C", 0.5, 0.3333, 0.3715], ["C", 0.6667, 0.6667, 0.3715], ["C", 0.8333, 0.0, 0.3715], ["C", 0.6667, 0.1667, 0.3715], ["C", 0.8333, 0.5, 0.3715], ["C", 0.0, 0.8333, 0.3715], ["C", 0.0, 0.3333, 0.3715], ["H", 0.1667, 0.6667, 0.3477], ["H", 0.3333, 0.0, 0.3477], ["H", 0.1667, 0.1667, 0.3477], ["H", 0.3333, 0.5, 0.3477], ["H", 0.5, 0.8333, 0.3477], ["H", 0.5, 0.3333, 0.3477], ["H", 0.6667, 0.6667, 0.3477], ["H", 0.8333, 0.0, 0.3477], ["H", 0.6667, 0.1667, 0.3477], ["H", 0.8333, 0.5, 0.3477], ["H", 0.0, 0.8333, 0.3477], ["H", 0.0, 0.3333, 0.3477], ["Si", 0.0034, 0.504, 0.9993], ["Si", 0.1648, 0.8318, 0.0002], ["Si", 0.9939, 0.9961, 0.9999], ["Si", 0.1581, 0.3257, 0.9971], ["Si", 0.324, 0.662, 0.0013], ["Si", 0.3348, 0.1678, 0.9972], ["Si", 0.495, 0.4982, 0.9975], ["Si", 0.6643, 0.8312, 0.001], ["Si", 0.4966, 0.9973, 0.0017], ["Si", 0.6638, 0.3318, 0.0019], ["Si", 0.8308, 0.6692, 0.9992], ["Si", 0.8281, 0.1668, 0.0003], ["C", 0.1636, 0.6671, 0.0156], ["C", 0.3309, 0.9995, 0.0133], ["C", 0.1641, 0.163, 0.0122], ["C", 0.3272, 0.4951, 0.0124], ["C", 0.4964, 0.8294, 0.0136], ["C", 0.4985, 0.3346, 0.0135], ["C", 0.663, 0.6644, 0.0137], ["C", 0.8296, 0.001, 0.0139], ["C", 0.6639, 0.1653, 0.0152], ["C", 0.833, 0.5016, 0.0122], ["C", 0.9981, 0.8326, 0.0137], ["C", 0.9958, 0.3328, 0.0127], ["Si", 0.1659, 0.6666, 0.0566], ["Si", 0.3325, 0.0001, 0.0556], ["Si", 0.1666, 0.1659, 0.0549], ["Si", 0.332, 0.4983, 0.0551], ["Si", 0.4993, 0.8322, 0.0561], ["Si", 0.4993, 0.3338, 0.0556], ["Si", 0.6656, 0.6655, 0.0557], ["Si", 0.8329, 0.0006, 0.0561], ["Si", 0.6665, 0.1664, 0.0567], ["Si", 0.8336, 0.5009, 0.0555], ["Si", 1.0, 0.8333, 0.0558], ["Si", 0.9994, 0.3333, 0.0554], ["C", 0.1667, 0.5, 0.0699], ["C", 0.3333, 0.8333, 0.0699], ["C", 0.1667, 1.0, 0.0699], ["C", 0.3333, 0.3333, 0.0699], ["C", 0.5, 0.6667, 0.0699], ["C", 0.5, 0.1667, 0.0699], ["C", 0.6667, 0.5, 0.0699], ["C", 0.8333, 0.8333, 0.0699], ["C", 0.6667, 1.0, 0.0699], ["C", 0.8333, 0.3333, 0.0699], ["C", 0.0, 0.6667, 0.0699], ["C", 0.0, 0.1667, 0.0699], ["Si", 0.1667, 0.5, 0.112], ["Si", 0.3333, 0.8333, 0.112], ["Si", 0.1667, 1.0, 0.112], ["Si", 0.3333, 0.3333, 0.112], ["Si", 0.5, 0.6667, 0.112], ["Si", 0.5, 0.1667, 0.112], ["Si", 0.6667, 0.5, 0.112], ["Si", 0.8333, 0.8333, 0.112], ["Si", 0.6667, 1.0, 0.112], ["Si", 0.8333, 0.3333, 0.112], ["Si", 0.0, 0.6667, 0.112], ["Si", 0.0, 0.1667, 0.112], ["C", 0.1667, 0.6667, 0.126], ["C", 0.3333, 0.0, 0.126], ["C", 0.1667, 0.1667, 0.126], ["C", 0.3333, 0.5, 0.126], ["C", 0.5, 0.8333, 0.126], ["C", 0.5, 0.3333, 0.126], ["C", 0.6667, 0.6667, 0.126], ["C", 0.8333, 0.0, 0.126], ["C", 0.6667, 0.1667, 0.126], ["C", 0.8333, 0.5, 0.126], ["C", 0.0, 0.8333, 0.126], ["C", 0.0, 0.3333, 0.126], ["Si", 0.1667, 0.6667, 0.168], ["Si", 0.3333, 0.0, 0.168], ["Si", 0.1667, 0.1667, 0.168], ["Si", 0.3333, 0.5, 0.168], ["Si", 0.5, 0.8333, 0.168], ["Si", 0.5, 0.3333, 0.168], ["Si", 0.6667, 0.6667, 0.168], ["Si", 0.8333, 0.0, 0.168], ["Si", 0.6667, 0.1667, 0.168], ["Si", 0.8333, 0.5, 0.168], ["Si", 0.0, 0.8333, 0.168], ["Si", 0.0, 0.3333, 0.168], ["C", 1.0, 0.5, 0.1819], ["C", 0.1667, 0.8333, 0.1819], ["C", 0.0, 0.0, 0.1819], ["C", 0.1667, 0.3333, 0.1819], ["C", 0.3333, 0.6667, 0.1819], ["C", 0.3333, 0.1667, 0.1819], ["C", 0.5, 0.5, 0.1819], ["C", 0.6667, 0.8333, 0.1819], ["C", 0.5, 1.0, 0.1819], ["C", 0.6667, 0.3333, 0.1819], ["C", 0.8333, 0.6667, 0.1819], ["C", 0.8333, 0.1667, 0.1819], ["Si", 1.0, 0.5, 0.224], ["Si", 0.1667, 0.8333, 0.224], ["Si", 0.0, 0.0, 0.224], ["Si", 0.1667, 0.3333, 0.224], ["Si", 0.3333, 0.6667, 0.224], ["Si", 0.3333, 0.1667, 0.224], ["Si", 0.5, 0.5, 0.224], ["Si", 0.6667, 0.8333, 0.224], ["Si", 0.5, 1.0, 0.224], ["Si", 0.6667, 0.3333, 0.224], ["Si", 0.8333, 0.6667, 0.224], ["Si", 0.8333, 0.1667, 0.224], ["C", 0.1667, 0.6667, 0.238], ["C", 0.3333, 0.0, 0.238], ["C", 0.1667, 0.1667, 0.238], ["C", 0.3333, 0.5, 0.238], ["C", 0.5, 0.8333, 0.238], ["C", 0.5, 0.3333, 0.238], ["C", 0.6667, 0.6667, 0.238], ["C", 0.8333, 0.0, 0.238], ["C", 0.6667, 0.1667, 0.238], ["C", 0.8333, 0.5, 0.238], ["C", 0.0, 0.8333, 0.238], ["C", 0.0, 0.3333, 0.238], ["H", 0.1667, 0.6667, 0.2618], ["H", 0.3333, 0.0, 0.2618], ["H", 0.1667, 0.1667, 0.2618], ["H", 0.3333, 0.5, 0.2618], ["H", 0.5, 0.8333, 0.2618], ["H", 0.5, 0.3333, 0.2618], ["H", 0.6667, 0.6667, 0.2618], ["H", 0.8333, 0.0, 0.2618], ["H", 0.6667, 0.1667, 0.2618], ["H", 0.8333, 0.5, 0.2618], ["H", 0.0, 0.8333, 0.2618], ["H", 0.0, 0.3333, 0.2618], ["O", 0.1381, 0.0982, 0.8515], ["O", 0.6676, 0.6863, 0.9186], ["O", 0.8749, 0.9053, 0.9139], ["Ho", 0.84, 0.5175, 0.7266], ["Si", 0.5183, 0.6585, 0.7364], ["Si", 0.1593, 0.8145, 0.6815], ["O", 0.73, 0.869, 0.8655], ["O", 0.0996, 0.2746, 0.741], ["Ho", 0.1741, 0.6293, 0.8753], ["Ho", 0.7248, 0.4715, 0.8337], ["Si", 0.9144, 0.331, 0.669], ["O", 0.5013, 0.5096, 0.7496], ["O", 0.304, 0.6649, 0.9649], ["O", 0.5659, 0.9895, 0.8586], ["O", 0.531, 0.5027, 0.646], ["O", 0.8876, 0.7266, 0.879], ["O", 0.2521, 0.6886, 0.8046], ["O", 0.3409, 0.6537, 0.6496], ["O", 0.7585, 0.3008, 0.8207], ["Si", 0.2547, 0.2125, 0.876], ["Si", 0.2473, 0.5416, 0.8141], ["O", 0.1427, 0.246, 0.8947], ["O", 0.5669, 0.1319, 0.705], ["Ho", 0.1076, 0.9499, 0.744], ["Ho", 0.9983, 0.2124, 0.8511], ["Ho", 0.8163, 0.8189, 0.6859], ["O", 0.8265, 0.1948, 0.6458], ["O", 0.6728, 0.8269, 0.9637], ["O", 0.8895, 0.6771, 0.8156], ["O", 0.8027, 0.1634, 0.9613], ["O", 0.5946, 0.1695, 0.918], ["O", 0.1923, 0.4323, 0.7859], ["Si", 0.887, 0.5774, 0.8945], ["Si", 0.8055, 0.8134, 0.9452], ["Ho", 0.5064, 0.1183, 0.75], ["O", 0.1783, 0.3152, 0.6439], ["O", 0.6226, 0.0594, 0.7851], ["O", 0.049, 0.5054, 0.7481], ["Si", 0.1851, 0.1781, 0.6581], ["Ho", 0.0682, 0.8684, 0.8402], ["O", 0.5184, 0.0093, 0.9653], ["O", 0.9552, 0.9722, 0.9637], ["O", 0.1641, 0.8169, 0.9636], ["O", 0.1433, 0.8067, 0.6459], ["O", 0.9582, 0.014, 0.7171], ["Si", 0.4708, 0.0114, 0.6817], ["O", 0.7484, 0.7977, 0.7919], ["O", 0.3831, 0.5975, 0.8859], ["O", 0.9132, 0.7266, 0.7551], ["Si", 0.52, 0.3867, 0.7678], ["O", 0.8417, 0.1323, 0.8877], ["O", 0.8193, 0.0848, 0.8218], ["O", 0.9967, 0.2639, 0.6884], ["O", 0.3845, 0.2225, 0.7627], ["Si", 0.7483, 0.7515, 0.8864], ["O", 0.3012, 0.9712, 0.688], ["Si", 0.8841, 0.7744, 0.7876], ["O", 0.7273, 0.4676, 0.9047], ["O", 0.0314, 0.5294, 0.9633], ["O", 0.3739, 0.6124, 0.713], ["O", 0.3565, 0.1812, 0.9618], ["Si", 0.0548, 0.3683, 0.7621], ["O", 0.0312, 0.6362, 0.9156], ["O", 0.7072, 0.5549, 0.6937], ["Ho", 0.261, 0.705, 0.7542], ["O", 0.4789, 0.7402, 0.7634], ["O", 0.7008, 0.8378, 0.648], ["O", 0.2869, 0.913, 0.7507], ["Si", 0.648, 0.1562, 0.9502], ["Si", 0.4471, 0.5406, 0.8596], ["O", 0.82, 0.6529, 0.6449], ["O", 0.5889, 0.9136, 0.9102], ["O", 0.8467, 0.3859, 0.6934], ["O", 0.2859, 0.7493, 0.9178], ["Ho", 0.5169, 0.3365, 0.9303], ["O", 0.9005, 0.2619, 0.777], ["O", 0.1436, 0.4503, 0.8422], ["O", 0.6635, 0.7634, 0.7198], ["O", 0.3525, 0.1628, 0.8945], ["O", 0.6719, 0.3631, 0.6455], ["O", 0.9405, 0.5273, 0.8653], ["O", 0.4759, 0.8637, 0.6896], ["O", 0.6619, 0.3075, 0.965], ["Si", 0.6856, 0.9856, 0.8802], ["O", 0.4932, 0.499, 0.9611], ["O", 0.1284, 0.2998, 0.9618], ["O", 0.8302, 0.6911, 0.9626], ["O", 0.0243, 0.7982, 0.7006], ["Ho", 0.4135, 0.9788, 0.8935], ["O", 0.0068, 0.4714, 0.6464], ["Si", 0.0523, 0.1852, 0.7102], ["Si", 0.7711, 0.1824, 0.8015], ["Ho", 0.4691, 0.699, 0.9308], ["O", 0.2286, 0.8432, 0.8628], ["O", 0.034, 0.0278, 0.6469], ["Ho", 0.6004, 0.8548, 0.8057], ["O", 0.4164, 0.5984, 0.8274], ["O", 0.199, 0.6921, 0.6942], ["O", 0.3714, 0.365, 0.8596], ["O", 0.0422, 0.9258, 0.7929], ["O", 0.5022, 0.031, 0.6464], ["O", 0.3222, 0.1721, 0.6444], ["O", 0.6215, 0.6032, 0.8638], ["Ho", 0.9833, 0.1452, 0.9301], ["Si", 0.3523, 0.6976, 0.6845], ["O", 0.1956, 0.1939, 0.6937], ["Si", 0.1558, 0.6799, 0.9452], ["Si", 0.6764, 0.5066, 0.6598], ["O", 0.6549, 0.3697, 0.753], ["O", 0.5655, 0.434, 0.8021]]}, "definitions": "The barrier for holes is the channel's valence edge less the insulator's, and that for electrons is the insulator's conduction edge less the channel's. By our own rule, the glass's valence edge passes over one filled level for every 20 anions, which in oxides usually puts it 0.2 to 0.7 eV under the highest, and with nitrogen can put it further. Its conduction edge passes over up to as many empty levels that are spread over fewer than ten atoms.", "run_times": ["r²SCAN and HSE06 on the channel's crystal in our DFT code (8 atoms): 8 s on 16 vCPUs (Intel Xeon).", "melt, quench and vibrations of the glass with PET-MAD, 6 runs (112 atoms): 2,403 to 2,603 s each on 4 vCPUs (AMD EPYC).", "r²SCAN relaxation of the glass in our DFT code, 6 runs (112 atoms): 119 to 552 s each on 16 vCPUs (AMD EPYC, Intel Xeon).", "levels of the glass in our DFT code, once with HSE06 and twice with dielectric-dependent PBE0, 6 runs (112 atoms): 223 to 451 s each on 16 vCPUs (AMD EPYC, Intel Xeon).", "melt and quench of the insulator on the channel with PET-MAD, 10 runs (278 atoms): 1,169 to 2,249 s each on 16 vCPUs (AMD EPYC).", "r²SCAN relaxation of the stack in our DFT code, 10 runs (374 atoms): 228 to 746 s each on 16 vCPUs (Intel Xeon)."]}